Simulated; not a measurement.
{"formula": "GaAl2Te3", "space_group": "C2/m", "property": "band gap under pressure", "method": {"name": "r²SCAN+rVV10, from cells of slightly less and more volume with the shape and atoms relaxed, at 0 K", "program": "dft", "known_error": "In our tests of r²SCAN on nine mostly stiff crystals without moments, the gap's dE/d ln V was on average 1.0 eV from the measured one and its dE/dP 7 meV per GPa, though a soft crystal's error per GPa can be many times that."}, "notes": ["Its molecules, chains or layers are only weakly bound to one another, so the modulus, and any slope per GPa, is rough.", "The slopes leave out spin–orbit coupling, which can change them.", "The remaining notes are on the crystal's structure and ground state.", "The gap in r²SCAN+rVV10 is typically 20 to 30% too narrow, by our tests."], "structure": {"cell": {"a": 17.849, "b": 4.083, "c": 10.626, "beta": 105.17}, "sites": [["Ga", "4i", 0.2403, 0, 0.3103], ["Al", "4i", 0.1356, 0, 0.4232], ["Al", "4i", 0.4342, 0, 0.9159], ["Te", "4i", 0.1576, 0, 0.0587], ["Te", "4i", 0.1606, 0, 0.6785], ["Te", "4i", 0.4577, 0, 0.6734]], "relaxed_in": "r²SCAN+rVV10", "starting_structure": "a calculated one from the Open Quantum Materials Database"}, "values": {"gap_slope_with_pressure_meV_per_GPa": -177, "gap_slope_with_log_volume_eV": 3.29, "least_direct_gap_slope_with_log_volume_eV": 2.32, "hydrostatic_bulk_modulus_GPa": 18.6}, "ground_state": {"method": "r²SCAN+rVV10", "program": "dft", "energy_above_hull_meV_per_atom": 0, "band_gap_eV": 1.62, "band_gap_with_spin_orbit_eV": 1.57, "magnetic_order": "none"}, "notes_on_the_results": {"notes": ["With 2% less and more volume (steps of 0.02 in ln V), and the shape and atoms relaxed, the pressure changes by +0.41 and −0.33 GPa, which is a bulk modulus of 18.6 GPa. Each 1% of volume changes a by 0.59%, b by 0.12% and c by 0.45%, and the angles too.", "The r²SCAN+rVV10 gap changes by −65 meV when squeezed and by +67 meV when stretched, so dE/d ln V is 3.29 eV and dE/dP is −176.7 meV per GPa.", "The least direct gap changes by −46 meV when squeezed and by +46 meV when stretched, so its dE/d ln V is 2.32 eV and its dE/dP is −124.4 meV per GPa."]}, "run_times": {"this_property": ["r²SCAN+rVV10 relaxation in a fixed cell, 9 runs (12 atoms, 120 k-points): from 18 s (3 steps) to 35 s (5 steps) on 16 vCPUs (AMD EPYC), summing to 3.7 min.", "r²SCAN+rVV10 single point with band energies, 3 runs (12 atoms): from 9 s (36 k-points, bands at 40 k-points) to 11 s (36 k-points, bands at 39 k-points) on 16 vCPUs (AMD EPYC), summing to 29 s.", "Together these used 66 vCPU-minutes."]}}